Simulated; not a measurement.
{"formula": "BaMgRhIn3", "space_group": "Pmma", "property": "orbital make-up of the electronic states", "method": {"name": "r²SCAN, with Löwdin's projections of the states", "program": "our DFT code", "known_error": "In our tests on 61 crystals, our DFT code and VASP agreed within 0.05 eV on a centre and 1 point on a share nine times in ten, but another choice of orbitals often changes a share by 10 to 60% of itself, and typically moves a centre by 0.1 eV, or by 0.3 for an early metal's d and 0.7 for a metal's p."}, "notes": ["Our DFT code projects the states on free atoms' orbitals, made orthogonal by Löwdin's method, and our own script averages over energy, so counts and shares are approximate.", "A shell's centre is the mean energy of the middle 80% of its filled states, over all its element's atoms, and its marks are the means around their 10% and 90% points. Its count includes its share of the bonds, so a formally empty shell has one too.", "Energies are from the Fermi level, and states are counted down to −12 eV, or −17 for Ba 5p, In 5s and In 5p. A shell may have gaps between its marks, so its centre is a mean and needn't be a level. Weight in a distant band can pull a mark far out, and the centre too.", "Densities of states are of both spins, and are converged to about 5%, except beside narrow peaks and in dips. Those at the Fermi level are averaged over about 0.1 eV, so beside a steep edge they take in its tail.", "The rest of the states lies in shells that aren't named, such as most elements' outer s, or in no orbital, as between the atoms. Most metals' empty p shells aren't projected on, so their neighbours' counts and shares take in part of that weight.", "The empty d shell of Ba is projected on for the shares, and not for the counts.", "The d shell of Ba is wide enough to take in part of the neighbours' states, so its weight at the Fermi level can be too high.", "These states are calculated without spin–orbit coupling, which would split Ba 5p and In 5p."], "structure": {"cell": {"a": 8.594, "b": 4.379, "c": 8.027}, "sites": [["Ba", "2e", 0.25, 0, 0.4048], ["Mg", "2a", 0, 0, 0], ["Rh", "2e", 0.25, 0, 0.8183], ["In", "2f", 0.25, 0.5, 0.0538], ["In", "4j", 0.0656, 0.5, 0.7224]], "relaxed_in": "r²SCAN", "starting_structure": "a calculated one, made by putting other elements into a structure from the Materials Project or the Crystallography Open Database and relaxing it with the learned potential PET-OMat"}, "values": {"filled_shells": {"Ba 5p": {"electrons_per_atom": 5.9, "centre_eV": -13.73, "lower_mark_eV": -14.0, "upper_mark_eV": -13.3}, "Rh 4d": {"electrons_per_atom": 8.6, "centre_eV": -2.08, "lower_mark_eV": -3.4, "upper_mark_eV": -1.0}, "In 5s": {"electrons_per_atom": 1.3, "centre_eV": -5.31, "lower_mark_eV": -7.9, "upper_mark_eV": -2.0}, "In 5p": {"electrons_per_atom": 2.4, "centre_eV": -2.35, "lower_mark_eV": -6.6, "upper_mark_eV": -0.3}}, "states_at_the_fermi_level_per_eV_per_atom": 0.58, "mean_states_per_eV_per_atom_in_ranges_from_the_fermi_level": {"−1.5 to 0 eV": 0.59, "−0.3 to 0 eV": 0.61, "0 to 0.3 eV": 0.48, "0 to 1.5 eV": 0.34}, "shares_at_the_fermi_level_percent": {"In 5p": 57, "Ba 5d": 16, "Rh 4d": 15, "In 5s": 4, "the rest": 8}, "states_at_the_fermi_level_per_eV_per_atom_of_its_element": {"Ba 5d": 0.56, "Rh 4d": 0.51, "In 5s": 0.042, "In 5p": 0.66}}, "ground_state": {"method": "r²SCAN", "program": "our DFT code", "energy_above_hull_meV_per_atom": 42, "magnetic_order": "none"}, "notes_on_the_results": {"notes": ["Within 1.5 eV of the Fermi level the density of states, per eV and atom and averaged over about 0.1 eV, is highest (0.64) at the lower end of that range. Within 1.5 eV of the Fermi level it is lowest (0.26) at +0.55 eV."]}, "run_times": {"this_property": ["Our DFT code, r²SCAN single point with density of states, 2 runs (12 atoms, 160 k-points, 960-point k-mesh for the density of states): 40 to 45 s each on 16 vCPUs (AMD EPYC).", "Of these, the runs added for the analysis of the shells (methods run: r²SCAN) used 11 vCPU-minutes.", "Of these, the runs added for the analysis of the Fermi level (methods run: r²SCAN) used 12 vCPU-minutes.", "A calculation may also rest on runs that weren't added for it."]}}